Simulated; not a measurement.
{"material": "Pm-3m ScAl₃(111) on Fddd TiGe₂(010)", "family": "joints between two conductors", "design": {"substrate": "TiGe2", "film": "ScAl3", "fit": 1}, "method": "One abrupt interface between two stoichiometric slabs in vacuum, at 0 K, with the film strained to the substrate. Indices are on the axes of each space group's standard setting. Each crystal was relaxed beforehand in r²SCAN+rVV10 in VASP. The learned potential PET-MAD ranked its faces and endings, and with D3 chose the arrangement, and but for magnetic metals and some other magnets set the film's thinning and inner displacements and each slab's far face, which DFT holds as they are. r²SCAN+rVV10 in our DFT code (PAW, 480 eV, dipole correction) relaxed up to 6 Å on each side of the interface, and the same atoms of each slab alone, for up to three pairs of endings. The values are those of the pair with the highest work of separation less the cost of its two cuts, which is the potential's less what the bare slabs gain in DFT.", "check_against_measurements": {"summary": "The works were compared with published values for 30 pairs. The 6 pairs of solid elements, whose values rest on estimated surface energies, were 0.27 J/m² off (root mean square), but the 24 of a metal on a carbide, nitride or boride, mostly measured as liquid drops and then raised by 28% (the median by which the solid metals' calculated surface energies exceed their liquids' measured surface tensions), were 1.3 J/m² too high on average, and their differences hardly beat predicting none (1.15 against 1.26 J/m²). The work functions of 41 faces, nearly all of elements, were 0.31 eV off, and 0.11 eV too low on average. Works between other compounds, and the distance, are unchecked. About a fifth of the library was added after this comparison: most of its magnets, ordered alloys and semimetals, every crystal of over 24 atoms, and those with Pr, Nd or a noble gas.", "properties": {"work of separation": {"bar": "missed, with an error in a change of 1.18 J/m², against a bar of 0.45 and 1.44 for predicting no change", "least_change_taken_as_resolved": "1.45 J/m²"}, "contact potential": {"bar": "missed, with an error in a change of 0.41 eV, against a bar of 0.30 and 0.82 for predicting no change", "least_change_taken_as_resolved": "0.45 eV"}}}, "warnings": ["Nothing tests how far the two crystals would react in time, or whether this interface could be grown. Other faces, endings or oxygen contents can give very different values."], "substrate": {"formula": "TiGe2", "space_group": "Fddd", "lattice_lengths_A": [5.016, 8.589, 8.74], "face": "(010)", "cells_in_the_ending": 1, "outer_planes_before_relaxing": "Ge, Ti at 0.7 Å, Ge at 1.4 Å, Ge at 2.1 Å", "on_the_relaxed_bare_face": "each element's outermost atom lies at a depth of 0.0 Å for Ge and 0.7 Å for Ti", "bare_work_function_eV": 4.68}, "film": {"formula": "ScAl3", "space_group": "Pm-3m", "lattice_lengths_A": [4.079, 4.079, 4.079], "face": "(111)", "cells_in_the_ending": 1, "outer_planes_before_relaxing": "ScAl₃, ScAl₃ at 2.4 Å", "on_the_relaxed_bare_face": "each element's outermost atom lies at a depth of 0.0 Å for Al and 0.2 Å for Sc", "note": "The lattice lengths are the unstrained crystal's, and the bare levels the strained film's.", "bare_work_function_eV": 4.37}, "fit": "3 cells of ScAl₃(111) on 4 of TiGe₂(010), with [11-2] along [100], in 87.7 Å² and 132 atoms; the film is strained by +1.0% and +0.4% in the plane and −0.1% along its normal", "values": {"work_of_separation_J_per_m2": 2.23, "shortest_distance_across_A": 2.48, "contact_potential_eV": -0.31}, "standard_errors": {}, "definitions": {"work_of_separation_J_per_m2": "The energy to part the interface into two relaxed slabs, with the film still strained.", "shortest_distance_across_A": "The shortest distance between an atom of the substrate and one of the film.", "contact_potential_eV": "The film's work function less the substrate's, on the bare faces that join."}, "search": ["the learned potential PET-MAD, with D3's dispersion, relaxed 32 placings, and has a work of separation of 2.44 J/m² for this one", "TiGe₂ ends, before relaxing and in one cell of its face, in Ge, Ti at 0.7 Å, Ge at 1.4 Å, Ge at 2.1 Å", "ScAl₃ ends, before relaxing and in one cell of its face, in ScAl₃, ScAl₃ at 2.4 Å"], "other_endings": [], "bonding": "shortest distance across 2.48 Å (Al–Ge, the film's atom first); contacts within 1.17 times their covalent radii and 0.7 Å of both atoms' shortest: Al–Ge 9.1 per nm² at 2.48–2.81 Å, Sc–Ge 5.7 per nm² at 2.61–3.03 Å, Al–Ti 8.0 per nm² at 2.89–3.28 Å, Sc–Ti 4.6 per nm² at 3.11–3.55 Å", "structure": {"cell_A": [[10.031, 0.0, 0.0], [5.016, 8.74, 0.0], [0.0, 0.0, 38.4]], "symbols": "Ge Ti Ge Ge Ti Ge Ge Ti Ge Ge Ti Ge Ge Ti Ge Ge Ti Ge Ge Ti Ge Ge Ti Ge Ge Ti Ge Ge Ti Ge Ge Ti Ge Ge Ti Ge Ge Ti Ge Ge Ti Ge Ge Ti Ge Ge Ti Ge Ge Ti Ge Ge Ti Ge Ge Ti Ge Ge Ti Ge Ge Ti Ge Ge Ti Ge Ge Ti Ge Ge Ti Ge Sc Al Al Al Sc Al Al Al Sc Al Al Al Sc Al Al Al Sc Al Al Al Sc Al Al Al Sc Al Al Al Sc Al Al Al Sc Al Al Al Sc Al Al Al Sc Al Al Al Sc Al Al Al Sc Al Al Al Sc Al Al Al Sc Al Al Al", "substrate_atoms": 72, "positions_from_the_learned_potential_A": [[3.77, 2.19, 7.62], [0.01, 0.0, 8.33], [1.26, 2.18, 8.83], [7.53, 8.73, 9.44], [3.76, 2.18, 10.39], [5.02, 8.74, 11.06], [11.28, 2.19, 11.7], [2.51, 0.0, 12.42], [3.76, 2.18, 13.16], [0.0, 0.0, 13.89], [11.28, 2.19, 14.61], [2.5, 0.0, 15.3], [3.75, 2.19, 16.0], [10.04, 0.02, 16.69], [6.24, 2.2, 17.47], [7.52, 8.73, 18.13], [3.74, 2.2, 18.79], [14.96, 8.69, 19.33], [6.28, 6.56, 7.62], [2.51, 4.37, 8.33], [3.77, 6.55, 8.83], [5.02, 4.36, 9.44], [6.27, 6.55, 10.39], [2.51, 4.37, 11.06], [13.79, 6.56, 11.7], [5.02, 4.37, 12.42], [6.27, 6.55, 13.16], [2.51, 4.37, 13.89], [3.76, 6.56, 14.61], [5.01, 4.37, 15.3], [6.27, 6.55, 16.0], [12.54, 4.39, 16.69], [8.78, 6.55, 17.48], [5.0, 4.37, 18.21], [6.26, 6.54, 18.8], [12.4, 4.32, 19.36], [8.79, 2.19, 7.62], [5.02, 0.0, 8.33], [6.28, 2.18, 8.83], [12.54, 8.73, 9.44], [8.78, 2.18, 10.39], [10.03, 8.74, 11.06], [6.27, 2.19, 11.7], [7.52, 0.0, 12.42], [8.78, 2.18, 13.16], [5.02, 0.0, 13.89], [6.26, 2.19, 14.6], [7.52, 0.0, 15.29], [8.78, 2.2, 15.99], [10.01, 8.73, 16.68], [11.28, 2.21, 17.49], [7.52, 0.01, 18.08], [8.75, 2.18, 18.75], [5.08, 0.07, 19.31], [11.3, 6.56, 7.62], [7.53, 4.37, 8.33], [8.79, 6.55, 8.83], [10.04, 4.36, 9.44], [11.28, 6.55, 10.39], [7.53, 4.37, 11.06], [8.77, 6.56, 11.7], [10.03, 4.37, 12.42], [11.29, 6.55, 13.16], [7.52, 4.37, 13.89], [8.78, 6.55, 14.61], [10.03, 4.38, 15.29], [11.28, 6.55, 16.0], [7.51, 4.36, 16.72], [3.78, 6.55, 17.48], [10.03, 4.38, 18.22], [11.32, 6.58, 18.8], [7.66, 4.42, 19.38], [8.4, 1.48, 30.71], [5.91, 5.82, 30.78], [5.91, 2.96, 30.78], [8.38, 4.39, 30.78], [10.08, 4.39, 28.33], [7.57, 2.95, 28.39], [7.56, 5.84, 28.39], [10.09, 1.48, 28.39], [6.74, 4.39, 26.02], [9.25, 0.02, 26.02], [9.25, 2.93, 26.02], [6.74, 1.48, 26.02], [8.39, 1.43, 23.68], [5.95, 5.83, 23.7], [5.94, 2.96, 23.7], [8.42, 4.38, 23.63], [10.07, 4.38, 21.23], [7.55, 2.85, 21.36], [7.54, 5.98, 21.32], [10.1, 1.53, 21.33], [8.4, 7.31, 30.71], [10.92, 2.91, 30.78], [0.89, 0.05, 30.78], [3.37, 1.48, 30.78], [5.06, 1.48, 28.33], [2.55, 0.03, 28.39], [2.55, 2.92, 28.39], [10.09, 7.3, 28.39], [1.72, 1.48, 26.02], [9.25, 5.85, 26.02], [4.23, 0.02, 26.02], [6.74, 7.31, 26.02], [8.4, 7.35, 23.64], [10.91, 2.95, 23.67], [0.9, 0.07, 23.67], [3.38, 1.5, 23.73], [5.05, 1.5, 21.51], [2.51, 0.04, 20.89], [2.52, 2.77, 21.35], [10.09, 7.25, 21.33], [3.38, 4.39, 30.71], [10.92, 8.73, 30.78], [10.92, 5.88, 30.78], [13.4, 7.31, 30.78], [5.06, 7.3, 28.33], [12.58, 5.86, 28.39], [7.56, 0.01, 28.39], [5.07, 4.39, 28.39], [11.76, 7.3, 26.02], [4.23, 2.94, 26.02], [4.23, 5.85, 26.02], [11.76, 4.39, 26.02], [3.44, 4.41, 23.62], [10.93, 8.71, 23.67], [10.91, 5.81, 23.67], [13.4, 7.3, 23.72], [5.05, 7.28, 21.52], [12.56, 5.98, 21.34], [7.56, 0.02, 20.91], [5.04, 4.38, 20.92]], "relaxed_positions_A": [[3.77, 2.19, 7.62], [0.01, 0.0, 8.33], [1.26, 2.18, 8.83], [7.53, 8.73, 9.44], [3.76, 2.18, 10.39], [5.02, 8.74, 11.06], [11.28, 2.19, 11.7], [2.51, 0.0, 12.42], [3.76, 2.18, 13.16], [0.0, 0.0, 13.89], [11.28, 2.19, 14.67], [2.51, 0.0, 15.31], [3.76, 2.19, 16.02], [10.05, 0.02, 16.73], [6.25, 2.2, 17.49], [7.53, 8.73, 18.18], [3.74, 2.2, 18.84], [14.96, 8.68, 19.4], [6.28, 6.56, 7.62], [2.51, 4.37, 8.33], [3.77, 6.55, 8.83], [5.02, 4.36, 9.44], [6.27, 6.55, 10.39], [2.51, 4.37, 11.06], [13.79, 6.56, 11.7], [5.02, 4.37, 12.42], [6.27, 6.55, 13.16], [2.51, 4.37, 13.89], [3.77, 6.56, 14.66], [5.02, 4.37, 15.3], [6.28, 6.55, 16.03], [12.55, 4.38, 16.72], [8.79, 6.55, 17.49], [5.0, 4.37, 18.23], [6.28, 6.54, 18.84], [12.41, 4.33, 19.41], [8.79, 2.19, 7.62], [5.02, 0.0, 8.33], [6.28, 2.18, 8.83], [12.54, 8.73, 9.44], [8.78, 2.18, 10.39], [10.03, 8.74, 11.06], [6.27, 2.19, 11.7], [7.52, 0.0, 12.42], [8.78, 2.18, 13.16], [5.02, 0.0, 13.89], [6.27, 2.19, 14.66], [7.53, 0.0, 15.3], [8.78, 2.19, 16.01], [10.03, 8.74, 16.73], [11.29, 2.2, 17.5], [7.53, 0.02, 18.11], [8.78, 2.19, 18.79], [5.08, 0.08, 19.38], [11.3, 6.56, 7.62], [7.53, 4.37, 8.33], [8.79, 6.55, 8.83], [10.04, 4.36, 9.44], [11.28, 6.55, 10.39], [7.53, 4.37, 11.06], [8.77, 6.56, 11.7], [10.03, 4.37, 12.42], [11.29, 6.55, 13.16], [7.52, 4.37, 13.89], [8.78, 6.55, 14.66], [10.03, 4.37, 15.3], [11.29, 6.55, 16.02], [7.52, 4.36, 16.75], [3.78, 6.55, 17.49], [10.05, 4.38, 18.26], [11.31, 6.58, 18.85], [7.69, 4.43, 19.43], [8.38, 1.46, 30.8], [5.89, 5.81, 30.88], [5.89, 2.95, 30.87], [8.36, 4.38, 30.87], [10.06, 4.37, 28.42], [7.55, 2.93, 28.49], [7.55, 5.82, 28.49], [10.07, 1.46, 28.48], [6.72, 4.38, 26.11], [9.23, 0.01, 26.12], [9.23, 2.92, 26.11], [6.72, 1.46, 26.11], [8.37, 1.43, 23.72], [5.92, 5.82, 23.8], [5.91, 2.93, 23.81], [8.41, 4.37, 23.72], [10.06, 4.37, 21.28], [7.53, 2.85, 21.4], [7.51, 5.95, 21.38], [10.08, 1.53, 21.37], [8.38, 7.29, 30.8], [10.91, 2.89, 30.88], [0.87, 0.03, 30.87], [3.35, 1.46, 30.87], [5.05, 1.46, 28.42], [2.53, 0.02, 28.49], [2.53, 2.91, 28.49], [10.07, 7.29, 28.48], [1.71, 1.46, 26.11], [9.23, 5.84, 26.12], [4.21, 0.01, 26.11], [6.72, 7.29, 26.11], [8.38, 7.34, 23.69], [10.89, 2.94, 23.74], [0.87, 0.05, 23.77], [3.38, 1.49, 23.82], [5.04, 1.48, 21.59], [2.51, 0.02, 20.99], [2.55, 2.79, 21.41], [10.07, 7.23, 21.37], [3.37, 4.38, 30.8], [10.91, 8.72, 30.88], [10.91, 5.86, 30.87], [13.38, 7.29, 30.87], [5.05, 7.29, 28.42], [12.56, 5.85, 28.49], [7.55, -0.0, 28.49], [5.06, 4.37, 28.48], [11.74, 7.29, 26.11], [4.22, 2.92, 26.12], [4.21, 5.83, 26.11], [11.74, 4.38, 26.11], [3.41, 4.4, 23.68], [10.91, 8.7, 23.76], [10.89, 5.8, 23.75], [13.41, 7.28, 23.83], [5.03, 7.26, 21.59], [12.54, 5.95, 21.4], [7.55, 0.01, 20.99], [5.01, 4.36, 20.95]], "largest_force_eV_per_A": 0.012}, "run_times": ["structure search with the learned potential PET-MAD and D3 (132 atoms): 146 s on 16 vCPUs (AMD EPYC).", "r²SCAN+rVV10 relaxation of a slab in our DFT code, 3 runs (60 to 132 atoms): 36 to 225 s each on 16 vCPUs (AMD EPYC).", "r²SCAN+rVV10 single point of a slab in our DFT code, 3 runs (60 to 132 atoms): 38 to 271 s each on 16 vCPUs (AMD EPYC)."]}